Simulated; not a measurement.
{"formula": "CsSr2Cl5", "space_group": "Immm", "property": "orbital make-up of the electronic states", "method": {"name": "r²SCAN+rVV10, with Löwdin's projections of the states", "program": "our DFT code", "known_error": "In our tests on 61 crystals, our DFT code and VASP agreed within 0.05 eV on a centre and 1 point on a share nine times in ten, but another choice of orbitals often changes a share by 10 to 60% of itself, and typically moves a centre by 0.1 eV, or by 0.3 for an early metal's d and 0.7 for a metal's p."}, "notes": ["Our DFT code projects the states on free atoms' orbitals, made orthogonal by Löwdin's method, and our own script averages over energy, so counts and shares are approximate.", "A shell's centre is the mean energy of the middle 80% of its filled states, over all its element's atoms, and its marks are the means around their 10% and 90% points. Its count includes its share of the bonds, so a formally empty shell has one too.", "Energies are from the valence-band top, and states are counted down to −17 eV. A shell may have gaps between its marks, so its centre is a mean and needn't be a level. Weight in a distant band can pull a mark far out, and the centre too.", "The shares of the highest filled and the lowest empty state are means over any states that are degenerate with them. Those within 0.3 eV can differ, since a flatter band nearby can outweigh that state.", "The rest of the states lies in shells that aren't named, such as most elements' outer s, or in no orbital, as between the atoms. Most metals' empty p shells aren't projected on, so their neighbours' counts and shares take in part of that weight.", "The empty d shell of Sr is projected on for the shares, and not for the counts.", "The empty d shell of Cs isn't projected on, so the other atoms' shares take in part of that weight.", "The d shell of Sr is wide enough to take in part of the neighbours' states, so its weight in the filled states can be too high.", "These states are calculated without spin–orbit coupling, which would split Cs 5p.", "The remaining notes are on the crystal's structure and ground state.", "The gap of a halide in r²SCAN+rVV10 is typically 25 to 35% too narrow, by our tests."], "values": {"filled_shells": {"Cs 5p": {"electrons_per_atom": 6.0, "centre_eV": -6.4, "lower_mark_eV": -6.6, "upper_mark_eV": -6.3}, "Cl 3p": {"electrons_per_atom": 5.8, "centre_eV": -1.37, "lower_mark_eV": -2.2, "upper_mark_eV": -0.4}}, "shares_within_0.3_eV_of_the_valence_band_top_percent": {"Cl 3p": 97, "Sr 4d": 2, "the rest": 1}, "shares_within_0.3_eV_of_the_conduction_band_bottom_percent": {"Sr 4d": 55, "Cl 3p": 5, "the rest": 39}, "shares_of_the_highest_filled_state_percent": {"Cl 3p": 98, "Sr 4d": 1}, "shares_of_the_lowest_empty_state_percent": {"Sr 4d": 57, "Cl 3p": 5, "the rest": 39}}, "structure": {"cell": {"a": 4.407, "b": 7.285, "c": 15.278}, "sites": [["Cs", "2a", 0, 0, 0], ["Sr", "4j", 0.5, 0, 0.3152], ["Cl", "2d", 0.5, 0, 0.5], ["Cl", "8l", 0, 0.2617, 0.3431]], "relaxed_in": "r²SCAN+rVV10", "starting_structure": "a calculated one from the Alexandria database"}, "ground_state": {"method": "r²SCAN+rVV10", "program": "our DFT code", "energy_above_hull_meV_per_atom": 28, "magnetic_order": "none"}, "notes_on_the_results": {"notes": ["The highest energy at which Cs 5p holds most of the states is −6.20 eV, and the next band begins 3.50 eV above that.", "The remaining notes are on the crystal's structure and ground state.", "The crystal lies 28 meV per atom above another structure of this formula, one built by analogy with a form of TlSr₂Cl₅, in space group P2_1/c."]}, "run_times": {"this_property": ["Our DFT code, r²SCAN+rVV10 single point with density of states, 2 runs (8 atoms, 6×6×6 k-mesh, 13×13×13 k-mesh for the density of states): 20 to 36 s each on 16 vCPUs (Intel Xeon).", "Of these, the runs added for the analysis of the shells (methods run: r²SCAN+rVV10) used 9.6 vCPU-minutes.", "Of these, the runs added for the analysis of the band edges (methods run: r²SCAN+rVV10) used 5.3 vCPU-minutes.", "A calculation may also rest on runs that weren't added for it."]}}